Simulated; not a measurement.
{"formula": "LaCu11Al", "space_group": "C2/m", "property": "electric field gradients and quadrupole couplings", "method": {"name": "r²SCAN", "program": "dft", "known_error": "In our tests on 74 crystals, 83 quadrupole couplings of various elements lay typically 10% from the measured ones, and within 25% four times in five, though small ones can be far off."}, "notes": ["The gradients are for atoms at rest. Vzz is the tensor's principal value of largest size. A coupling is the size of eQVzz/h, for the isotope's tabulated quadrupole moment Q (Stone, IAEA, INDC(NDS)-0833, 2021). A site's number counts its element's sites in the structure's order."], "caution": "Some of these results are doubtful; see the notes after them.", "structure": {"cell": {"a": 4.828, "b": 11.835, "c": 6.636, "beta": 110.93}, "sites": [["La", "2a", 0, 0, 0], ["Cu", "2c", 0, 0, 0.5], ["Cu", "4e", 0.25, 0.25, 0], ["Cu", "8j", 0.1146, 0.383, 0.2324], ["Cu", "8j", 0.1715, 0.1799, 0.3549], ["Al", "2d", 0, 0.5, 0.5]], "relaxed_in": "r²SCAN", "starting_structure": "a calculated one from the Alexandria database"}, "values": {"sites": {"La": {"Vzz_1e21_V_per_m2": -5.52, "asymmetry": 0.6, "isotope": "139La", "quadrupole_coupling_size_MHz": 27.5, "highest_NQR_line_MHz": 5.67}, "Cu1": {"Vzz_1e21_V_per_m2": 1.72, "asymmetry": 0.47, "Vzz_axis": "at 54° to its shortest bond (to Al)", "isotope": "63Cu", "quadrupole_coupling_size_MHz": 9.18, "highest_NQR_line_MHz": 4.76}, "Cu2": {"Vzz_1e21_V_per_m2": 5.65, "asymmetry": 0.51, "Vzz_axis": "at 66° to its shortest bond (to Cu)", "isotope": "63Cu", "quadrupole_coupling_size_MHz": 30.1, "highest_NQR_line_MHz": 15.7}, "Cu3": {"Vzz_1e21_V_per_m2": -3.2, "asymmetry": 0.14, "Vzz_axis": "at 20° to its shortest bond (to Cu)", "isotope": "63Cu", "quadrupole_coupling_size_MHz": 17.0, "highest_NQR_line_MHz": 8.55}, "Cu4": {"Vzz_1e21_V_per_m2": 2.98, "asymmetry": 0.69, "Vzz_axis": "towards a neighbouring Cu", "isotope": "63Cu", "quadrupole_coupling_size_MHz": 15.8, "highest_NQR_line_MHz": 8.53}, "Al": {"Vzz_1e21_V_per_m2": -1.46, "asymmetry": 0.84, "isotope": "27Al", "quadrupole_coupling_size_MHz": 5.17, "highest_NQR_line_MHz": 1.4}}}, "ground_state": {"method": "r²SCAN", "program": "dft", "energy_above_hull_meV_per_atom": 40, "magnetic_order": "none"}, "notes_on_the_results": {"notes": ["By Löwdin's projections, Cu2's d orbitals hold 9.77 electrons, and dxy + dx²−y² − (dxz + dyz)/2 − dz² is +0.01, with z along the axis of Vzz; Cu3's d orbitals hold 9.76 electrons, and dxy + dx²−y² − (dxz + dyz)/2 − dz² is +0.02, with z along the axis of Vzz; Cu4's d orbitals hold 9.78 electrons, and dxy + dx²−y² − (dxz + dyz)/2 − dz² is +0.01, with z along the axis of Vzz. These counts move charge from anions to cations, so they compare only between sites with like neighbours, and to about 0.03 electron. A positive imbalance makes Vzz more positive, but uneven p orbitals, which aren't counted, often outweigh it.", "At La and Al, a coarser mesh of k-points may change the gradient by up to a quarter, or by 0.04 × 10²¹ V/m² where it is small.", "Where the asymmetry is near 1, Vzz's sign and axis say little."]}, "run_times": {"this_property": ["r²SCAN single point with electric field gradients, 2 runs (13 atoms): 29 s (600 k-points) and 44 s (1,120 k-points) on 16 vCPUs (AMD EPYC).", "r²SCAN single point (13 atoms, 600 k-points): 30 s on 16 vCPUs (AMD EPYC).", "Together these used 27 vCPU-minutes."]}}